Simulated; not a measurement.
{"formula": "InSe3", "space_group": "P1", "property": "one free layer's structure and bands, and the energy to peel it off the crystal", "method": {"name": "r²SCAN+rVV10, with HSE06 for the gap that is marked so", "program": "dft", "known_error": "In our tests its exfoliation energies lay within the wide scatter of measurements for three crystals and 35% under the one measurement for a fourth, the gaps of 11 monolayers were on average a fifth narrower than tunnelling spectra give on a substrate (which itself narrows them), and the ionisation energies of three dichalcogenides were within 0.15 eV of the usual values on a substrate, so that with the narrow gaps their affinities came out 0.4 to 0.6 eV too large, while wide-gap BN's ionisation energy was 1.5 eV too small. Those tests were all without HSE06."}, "notes": ["A layer's two faces differ, and the crystal's layers all point one way, so the free layer's energy includes that of the field across it, which the crystal lacks.", "Here k is in the reciprocal vectors of the layer's cell.", "The layer is polar, so its ionisation energies and affinities are for its lower face and then its upper one, by the heights in its structure.", "The layer's values leave out spin–orbit coupling.", "The shortest contact between the crystal's layers is Se–Se.", "The layer was relaxed with about 14 Å of vacuum between its images, keeping its symmetry, and wasn't tested for distortions or unstable vibrations. Its cell is converged to about 0.3% by its stress, with any steps made between relaxations in fixed cells.", "The space group and the ground state are the bulk crystal's, as are the sizes of the errors in the later notes, though their warnings about the method hold for the layer too."], "caution": "Some of these results are doubtful; see the notes after them.", "values": {"exfoliation_energy_meV_per_Å2": 17.9, "exfoliation_energy_meV_per_atom": 80, "layer_band_gap_eV": 1.27, "layer_gap_is_direct": true, "layer_valence_top_at": "k = (0, 0.5)", "layer_conduction_bottom_at": "k = (0, 0.5)", "layer_band_gap_hse06_eV": 1.86, "layer_ionisation_energy_eV": [5.1, 5.51], "layer_electron_affinity_eV": [3.82, 4.24], "layer_step_in_vacuum_level_eV": 0.41, "layer_magnetic_order": "none", "layer_thickness_between_outermost_nuclei_Å": 3.82, "layer_strain_when_freed_percent": {"least": -1.0, "greatest": 0.2}, "layer_spacing_in_the_crystal_Å": 6.44, "shortest_contact_between_layers_Å": 3.28}, "structure": {"free_layer": {"layer_group_in_its_standard_setting": "p1", "cell": {"a": 4.063, "b": 8.71, "gamma": 91.91}, "columns": ["element", "x", "y", "height_Å"], "atoms": [["In", 0.4845, 0.6478, -0.779], ["In", 0.0029, 0.9999, 0.404], ["Se", 0.3693, 0.3798, -1.91], ["Se", 0.9889, 0.8183, -1.691], ["Se", 0.0104, 0.3171, -0.04], ["Se", 0.4227, 0.6201, 1.767], ["Se", 0.3776, 0.3454, 1.815], ["Se", 0.5015, 0.9669, 1.91]], "relaxed_in": "r²SCAN+rVV10"}, "bulk_crystal": {"cell": {"a": 4.102, "b": 7.622, "c": 8.078, "alpha": 67.22, "beta": 84, "gamma": 81}, "sites": [["In", "1a", 0, 0, 0], ["In", "1a", 0.4339, 0.4613, 0.7293], ["Se", "1a", 0.2597, 0.8247, 0.5396], ["Se", "1a", 0.4144, 0.5359, 0.2465], ["Se", "1a", 0.4706, 0.2672, 0.5252], ["Se", "1a", 0.5559, 0.9015, 0.8641], ["Se", "1a", 0.9059, 0.3609, 0.9621], ["Se", "1a", 0.9793, 0.7258, 0.347]], "relaxed_in": "r²SCAN+rVV10", "starting_structure": "a calculated one from the Alexandria database"}}, "ground_state": {"method": "r²SCAN+rVV10", "program": "dft", "energy_above_hull_meV_per_atom": 85, "magnetic_order": "none"}, "notes_on_the_results": {"notes": ["Where the edges lie is less sure than the gap, since other valleys may come close.", "In HSE06, by the DFT code, at the same positions and without spin–orbit coupling or a dipole correction, the layer's gap is 1.86 eV, direct or nearly so. The crystal's gap in HSE06 is 1.40 eV.", "The remaining notes are on the crystal's structure and ground state.", "Another structure of this formula, one from Alexandria in space group P1 too but with its atoms arranged differently, lies 22 meV per atom below the crystal.", "At its size, the gap in r²SCAN+rVV10 is typically 20 to 40% too narrow, by our tests, and can be under half the real one."]}, "run_times": {"this_property": ["r²SCAN+rVV10 single point, 8 runs (8 atoms, 192 k-points): 12 to 19 s each on 16 vCPUs (AMD EPYC), summing to 1.9 min.", "r²SCAN+rVV10 single point, 2 runs (8 atoms, cell with vacuum): 20 s (18 k-points) and 30 s (32 k-points) on 4 vCPUs (AMD EPYC).", "r²SCAN+rVV10 relaxation in a fixed cell, 5 runs (8 atoms, 32 k-points, cell with vacuum): from 14 s to 30 s (both of those: 6 steps) on 16 vCPUs (AMD EPYC), summing to 1.7 min.", "r²SCAN+rVV10 single point with band energies, 2 runs (8 atoms, 18 k-points, cell with vacuum): 17 s (bands at 46 k-points) and 21 s (bands at 71 k-points) on 16 vCPUs (AMD EPYC).", "HSE06 single point with band energies (8 atoms, 18 k-points, bands at 5 k-points, cell with vacuum): 59 s on 32 vCPUs (AMD EPYC).", "HSE06 single point with band energies (8 atoms, 72 k-points, bands at 5 k-points): 52 s on 16 vCPUs (AMD EPYC).", "Together these used 1.9 vCPU-hours."]}}